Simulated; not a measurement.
{"formula": "Sr2YSbO6", "space_group": "R-3", "property": "phonon spectrum", "method": {"name": "harmonic phonons by finite displacements in r²SCAN", "program": "The DFT code for the forces and phonopy 4.13 for the interpolation, with our own scripts for the force constants and sums", "known_error": "In our tests of r²SCAN on insulators without moments, the highest optical frequency at Γ, without any longitudinal shift, was typically 1.3% from the measured one (91 crystals) and the entropy at 298 K 1.2% (62), with nine in ten within about 6 and 4%, but one soft polar mode was 30% too low."}, "notes": ["The force constants are from frozen waves at 4 distinct wavevectors, on a superlattice that is at least 11 Å across.", "The LO–TO splitting is from Born charges and ε∞ found by perturbation theory with r²SCAN.", "The sums over the modes are given whether or not the crystal survives to each temperature, and leave out anharmonicity and thermal expansion.", "An instability between the calculated wavevectors could be missed, as could a weak one to a uniform strain.", "The Debye temperature is that of a Debye spectrum with the same mean frequency, and can lie far from the usual one, which rests on the sound waves.", "Wavevectors q are in the reciprocal axes of the conventional cell.", "The values leave out spin–orbit coupling.", "The remaining notes are on the crystal's structure and ground state.", "The gap in r²SCAN is typically 20 to 30% too narrow, by our tests."], "caution": "Some of these results are doubtful; see the notes after them.", "structure": {"cell": {"a": 5.874, "c": 14.157}, "sites": [["Sr", "6c", 0, 0, 0.254], ["Y", "3a", 0, 0, 0], ["Sb", "3b", 0, 0, 0.5], ["O", "18f", 0.0233, 0.4427, 0.2471]], "relaxed_in": "r²SCAN", "starting_structure": "a calculated one from the Alexandria database"}, "values": {"has_imaginary_modes": false, "highest_frequency_cm-1": 757, "optical_frequencies_at_gamma_cm-1": [36, 36, 81, 93, 141, 141, 164, 164, 224, 224, 227, 241, 250, 250, 320, 330, 351, 351, 372, 410, 410, 576, 576, 611, 628, 628, 757], "frequencies_at_zone_boundary_cm-1": {"q = (0, 1/2, 1)": [59, 71, 89, 96, 106, 124, 126, 129, 154, 157, 190, 201, 207, 236, 262, 263, 277, 324, 328, 367, 369, 393, 435, 462, 578, 612, 617, 625, 709, 742], "q = (1/2, 0, 1/2)": [61, 72, 77, 79, 92, 115, 120, 130, 151, 167, 195, 211, 230, 231, 240, 260, 275, 326, 339, 346, 364, 388, 443, 456, 551, 566, 628, 633, 742, 750], "q = (0, 0, 3/2)": [79, 79, 88, 97, 109, 109, 154, 154, 173, 173, 189, 210, 232, 232, 247, 265, 265, 317, 374, 374, 384, 384, 404, 410, 565, 565, 633, 633, 737, 750]}, "dispersion_cm-1": {"(ζ, 0, 0)": {"ζ = 0": [0, 0, 0, 36, 36, 81, 93, 141, 163, 164, 164, 224, 227, 232, 241, 250, 281, 320, 330, 351, 372, 410, 410, 459, 576, 576, 611, 628, 733, 757], "ζ = 3/4*": [76, 82, 89, 92, 100, 108, 135, 143, 157, 163, 171, 220, 228, 241, 246, 256, 282, 323, 333, 362, 368, 392, 431, 440, 565, 582, 615, 637, 734, 746], "ζ = 3/2": [59, 71, 89, 96, 106, 124, 126, 129, 154, 157, 190, 201, 207, 236, 262, 263, 277, 324, 328, 367, 369, 393, 435, 462, 578, 612, 617, 625, 709, 742]}, "(ζ, ζ, 0)": {"ζ = 0": [0, 0, 0, 36, 36, 81, 93, 141, 163, 164, 164, 224, 227, 232, 241, 250, 281, 320, 330, 351, 372, 410, 410, 459, 576, 576, 611, 628, 733, 757], "ζ = 1/3*": [65, 71, 81, 91, 101, 112, 129, 135, 152, 168, 190, 199, 215, 233, 258, 271, 272, 327, 340, 350, 361, 386, 451, 454, 560, 599, 616, 627, 735, 740], "ζ = 1/2": [59, 71, 89, 96, 106, 124, 126, 129, 154, 157, 190, 201, 207, 236, 262, 263, 277, 324, 328, 367, 369, 393, 435, 462, 578, 612, 617, 625, 709, 742]}, "(0, 0, ζ)": {"ζ = 0": [0, 0, 0, 36, 36, 93, 141, 141, 145, 164, 164, 224, 224, 241, 250, 250, 269, 330, 351, 351, 372, 406, 410, 410, 576, 576, 628, 628, 723, 757], "ζ = 3/4*": [44, 44, 85, 87, 87, 105, 135, 152, 152, 165, 165, 226, 226, 238, 256, 260, 260, 322, 355, 355, 390, 403, 403, 409, 570, 570, 631, 631, 728, 755], "ζ = 3/2": [79, 79, 88, 97, 109, 109, 154, 154, 173, 173, 189, 210, 232, 232, 247, 265, 265, 317, 374, 374, 384, 384, 404, 410, 565, 565, 633, 633, 737, 750]}}, "density_of_states": {"bin_width_cm-1": 40, "percent_of_modes": [0, 7, 13, 10, 6, 9, 10, 1, 9, 7, 3, 4, 0, 1, 5, 7, 0, 0, 6]}, "mean_frequency_cm-1": 309, "mean_frequency_by_element_cm-1": {"Sr": 120, "Y": 214, "Sb": 251, "O": 397}, "debye_temperature_of_the_mean_frequency_K": 592, "widest_gap_cm-1": 89, "branch_groups": [{"branches": 17, "range_cm-1": [0, 295], "kinetic_energy_percent": {"O": 37, "Sr": 35, "Y": 16, "Sb": 12}}, {"branches": 7, "range_cm-1": [317, 462], "kinetic_energy_percent": {"O": 84, "Sb": 12}}, {"branches": 4, "range_cm-1": [551, 637], "kinetic_energy_percent": {"O": 96}}, {"branches": 2, "range_cm-1": [709, 757], "kinetic_energy_percent": {"O": 96}}], "zero_point_energy_meV_per_atom": 57.4, "vibrational_free_energy_meV_per_atom": {"50 K": 57, "100 K": 55, "200 K": 42, "298 K": 22, "600 K": -79, "1000 K": -269}, "vibrational_entropy_J_per_K_mol_atoms": {"50 K": 2.2, "100 K": 7.1, "200 K": 16.4, "298 K": 23.8, "600 K": 39.2, "1000 K": 51.5}, "isochoric_heat_capacity_J_per_K_mol_atoms": {"50 K": 4.4, "100 K": 10.1, "200 K": 16.8, "298 K": 20.1, "600 K": 23.5, "1000 K": 24.4}, "isochoric_specific_heat_at_298_K_J_per_g_K": 0.418, "mean_on_site_force_constant_N_per_m": {"Sr": 97, "Y": 282, "Sb": 606, "O": 186}, "rms_displacement_along_one_axis_at_298_K_Å": null, "rms_displacement_along_one_axis_at_0_K_Å": null, "rms_displacement_by_axis_at_298_K_Å": null}, "ground_state": {"method": "r²SCAN", "program": "dft", "energy_above_hull_meV_per_atom": 7, "magnetic_order": "none"}, "notes_on_the_results": {"notes": ["No mode is imaginary at the wavevectors that were calculated. Between them the interpolation dips to 14i cm⁻¹ in a few modes, which is probably its own error.", "The optical frequencies at Γ are without the shift of the longitudinal modes, which takes none above the highest.", "The zone's boundary is listed only where a wave doubles the cell. The softest mode there has 68% of its kinetic energy on Sr and 32% on O.", "The displacements are unsettled and may be far off, and the sums at 50 to 200 K are less sure than the rest, since they rest on the longest waves, which the interpolation makes too soft.", "The dispersion's lines are in the reciprocal axes of the conventional cell, and run from Γ up to the wave that doubles the primitive cell. A point with * is interpolated, which is least sure for the lowest branches, and can make a real mode imaginary. At ζ = 0 the longitudinal modes have their shift for that direction. Here the interpolation may well make the lowest modes too soft.", "The remaining notes are on the crystal's structure and ground state.", "The crystal lies 7 meV per atom above another structure of this formula, one from the Materials Project in space group P2_1/c."]}, "run_times": {"this_property": ["r²SCAN single point, 51 runs: from 6 s (10 atoms, 4×4×4 k-mesh) to 49 s (20 atoms, 32 k-points) on 4 vCPUs, summing to 21 min.", "r²SCAN DFPT permittivity and Born charges with their ground state (10 atoms, 4×4×4 k-mesh, further k-points of its own for the field's response): 6 s on 16 vCPUs (AMD EPYC).", "phonopy, phonon spectrum and thermal properties from given force constants (10 atoms): 3 s on 4 vCPUs (AMD EPYC).", "phonopy, phonon density of states from given force constants (10 atoms): 2 s on 4 vCPUs (AMD EPYC).", "phonopy, phonon dispersion from given force constants (10 atoms): 1 s on 4 vCPUs (AMD EPYC).", "Together these used 86 vCPU-minutes."]}}